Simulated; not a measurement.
{"formula": "Zr3Co", "space_group": "Cmcm", "property": "a calculation that gave no result", "of": {"calculation": "the spins' linear response", "settings": {"transition": "Néel", "functional": "r2SCAN"}}, "method": {"name": "the spins' linear response, for the crystal as relaxed in r²SCAN", "program": "dft"}, "notes": ["The remaining notes are on the crystal's structure and ground state.", "r²SCAN puts the magnetic metals Cr, Fe and Co too low in energy beside many of their compounds, so one that has been made can seem unstable, most of all where that element is among its competing phases.", "r²SCAN can give a metal moments that are too large, or that the real one lacks, and can choose the wrong order."], "caution": "The crystal's structure or ground state is in some doubt; see the notes after the results.", "structure": {"cell": {"a": 3.201, "b": 10.822, "c": 9.206}, "sites": [["Zr", "4c", 0, 0.0831, 0.25], ["Zr", "8f", 0, 0.3666, 0.0557], ["Co", "4c", 0, 0.7746, 0.25]], "relaxed_in": "r²SCAN", "starting_structure": "a measured one from the Crystallography Open Database"}, "ground_state": {"method": "r²SCAN", "program": "dft", "energy_above_hull_meV_per_atom": 24, "magnetic_order": "antiferromagnetic"}, "notes_on_the_results": {"notes": ["The calculation in r²SCAN gave no ordering temperature. In this calculation the moments die, so there is nothing to couple.", "The remaining notes are on the crystal's structure and ground state.", "Learned potentials relaxed some other structures of this formula and put them higher, and DFT didn't calculate them, so one may still be lower."]}, "run_times": {"this_calculation": ["r²SCAN single point (16 atoms, 60 k-points, spin-polarised, light settings): 1.9 min on 4 vCPUs (AMD EPYC)."]}}